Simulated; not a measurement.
{"material": "amorphous Ta₀.₈Al₀.₂O₂.₃ on GaN", "family": "amorphous insulators on GaN and silicon carbide", "design": {"channel": "GaN", "host": "Ta", "guest": "Al", "share": 0.2, "nitrogen": 0}, "what": "one cell of amorphous Ta₀.₈Al₀.₂O₂.₃", "formula": "Al6Ta24O69", "method": "Quenched from the melt with the learned potential PET-MAD, which also gave the vibrations, and relaxed with its cell in r²SCAN (our DFT code). The gap with vibrations is from one snapshot, so its difference from the gap at rest is noisy. A gap is at Γ. It passes over one filled level for every 20 anions, and up to as many empty ones that are spread over fewer than ten atoms. The optical permittivity is from r²SCAN in VASP.", "check_against_measurements": {"summary": "Barriers for holes were compared with 18 photoemission values from three groups, mostly of simple oxides on GaN. A change of insulator within one group's values was 0.63 eV off, against 1.03 eV for predicting no change, but among the metal oxides alone it was hardly better than predicting no change. Barriers for electrons failed the same check (1.6 eV off, no better than no change), and oxynitrides, the interface's own dipole and the other properties are unchecked.", "properties": {"barrier for holes": {"bar": "missed, with an error in a change of 0.63 eV, where 0.5 was allowed and predicting no change gives 1.03", "least_change_taken_as_resolved": "0.65 eV"}}, "failed": {"barrier for electrons": "an error in a change of 1.63 eV, against a bar of 0.50 and 1.60 for predicting no change"}}, "known_limit": "Against 12 measured cases on GaN and SiC, ten of this method's conduction edges were within about 0.8 eV, as often high as low. MgO's was about 3 eV too low, and that of an oxide of Al and Ti 1.5 eV too high. So a change in the barrier for electrons between insulators was no better than predicting none.", "caveats": ["By our own rule, a cell is partly crystallised if its cations' strongest Bragg peak is over half a perfect crystal's. Glassy ones have 0.15 to 0.4 of it, and some lie between.", "The hybrid's gaps of these glasses can miss those of real films by about 2 eV either way. Silica's is 9.9 eV against a measured 8.9 (Afanas'ev and Stesmans, 2000), and MgO's barriers on GaN are 2.3 eV for holes and 0.1 for electrons, against a measured 1.2 and 2.8 (Supardan and colleagues, 2019)."], "quench_ps": 13.8, "partly_crystallised": false, "density_g_cm3": 6.814, "optical_permittivity_zz": 3.985, "gap_ev": {"r2scan": 3.889, "hse06": 4.97, "dielectric_dependent_pbe0": 5.749, "dielectric_dependent_pbe0_with_vibrations": 5.852}, "cations": {"Al": {"anions_around": 4.333, "median_bond_angstrom": 1.77}, "Ta": {"anions_around": 5.833, "median_bond_angstrom": 1.978}}, "largest_force_left_ev_angstrom": 0.632, "structure_from_learned_potential": {"lattice_angstrom": [[11.227, 0.0, 0.0], [0.0, 11.227, 0.0], [0.0, 0.0, 11.227]], "sites_fractional": [["O", 0.3535, 0.4588, 0.7061], ["Ta", 0.9098, 0.2751, 0.2302], ["Ta", 0.6251, 0.1649, 0.6305], ["Ta", 0.6918, 0.5003, 0.2273], ["O", 0.6679, 0.1982, 0.7991], ["O", 0.6685, 0.7873, 0.7679], ["O", 0.0949, 0.7889, 0.9139], ["Ta", 0.7938, 0.8727, 0.6539], ["Al", 0.0957, 0.6352, 0.922], ["O", 0.0738, 0.7333, 0.2467], ["O", 0.1463, 0.1799, 0.9992], ["O", 0.8355, 0.0985, 0.3625], ["Ta", 0.1727, 0.1876, 0.3885], ["Ta", 0.2676, 0.192, 0.8899], ["O", 0.1782, 0.3263, 0.5077], ["O", 0.7486, 0.0042, 0.9059], ["O", 0.5726, 0.1167, 0.4706], ["O", 0.4066, 0.1296, 0.9607], ["Ta", 0.4324, 0.0572, 0.4047], ["O", 0.2517, 0.0399, 0.3453], ["Ta", 0.3386, 0.332, 0.5975], ["Al", 0.8093, 0.665, 0.4349], ["O", 0.0462, 0.1229, 0.4886], ["O", 0.6952, 0.0019, 0.6512], ["O", 0.0866, 0.5831, 0.0675], ["O", 0.9907, 0.0234, 0.9341], ["O", 0.4763, 0.0787, 0.2455], ["O", 0.112, 0.4992, 0.3322], ["O", 0.3238, 0.7677, 0.2011], ["Ta", 0.0199, 0.5695, 0.216], ["O", 0.9802, 0.4057, 0.6471], ["O", 0.8465, 0.5813, 0.228], ["Ta", 0.8833, 0.4503, 0.7742], ["O", 0.4491, 0.5918, 0.0129], ["O", 0.7558, 0.3418, 0.2401], ["O", 0.3222, 0.3565, 0.9234], ["O", 0.6402, 0.744, 0.0018], ["Ta", 0.1932, 0.8442, 0.2711], ["O", 0.2364, 0.012, 0.8342], ["O", 0.7457, 0.5649, 0.8545], ["O", 0.406, 0.6684, 0.422], ["O", 0.8651, 0.3059, 0.8638], ["Ta", 0.3656, 0.9516, 0.7284], ["O", 0.4483, 0.9007, 0.4419], ["O", 0.9824, 0.3989, 0.1617], ["O", 0.3342, 0.517, 0.2041], ["Al", 0.8964, 0.1879, 0.4831], ["O", 0.4461, 0.2873, 0.142], ["O", 0.042, 0.0363, 0.6888], ["Al", 0.6151, 0.5933, 0.9597], ["O", 0.9505, 0.3095, 0.3962], ["O", 0.8018, 0.7999, 0.3516], ["Ta", 0.0628, 0.4797, 0.5046], ["O", 0.3419, 0.1948, 0.4666], ["O", 0.9018, 0.9193, 0.5327], ["O", 0.1093, 0.8278, 0.6679], ["O", 0.2174, 0.8203, 0.442], ["O", 0.5028, 0.2884, 0.621], ["O", 0.2602, 0.9993, 0.5902], ["Ta", 0.8886, 0.9394, 0.3346], ["O", 0.7532, 0.7208, 0.5777], ["O", 0.0547, 0.1591, 0.2423], ["O", 0.2349, 0.2939, 0.2718], ["O", 0.3797, 0.8023, 0.6565], ["O", 0.5324, 0.5695, 0.8184], ["Ta", 0.0365, 0.062, 0.0921], ["Ta", 0.37, 0.5099, 0.8696], ["Ta", 0.7738, 0.1705, 0.9263], ["O", 0.5495, 0.5727, 0.5892], ["O", 0.4658, 0.8923, 0.8614], ["Al", 0.357, 0.7882, 0.504], ["O", 0.1555, 0.955, 0.1408], ["O", 0.8988, 0.8579, 0.7792], ["Ta", 0.6645, 0.6167, 0.7065], ["O", 0.2403, 0.6016, 0.8722], ["Ta", 0.0576, 0.9175, 0.815], ["O", 0.9897, 0.5543, 0.8411], ["Ta", 0.5127, 0.1358, 0.0903], ["O", 0.9181, 0.9564, 0.1714], ["O", 0.5714, 0.9797, 0.0557], ["Ta", 0.3794, 0.3775, 0.267], ["O", 0.5515, 0.6218, 0.2437], ["O", 0.2677, 0.2355, 0.7253], ["O", 0.6638, 0.4928, 0.0672], ["O", 0.5503, 0.4125, 0.311], ["O", 0.4761, 0.0622, 0.6869], ["O", 0.0501, 0.926, 0.3724], ["Ta", 0.1029, 0.9485, 0.553], ["O", 0.693, 0.565, 0.4022], ["O", 0.9416, 0.593, 0.4627], ["O", 0.1686, 0.5683, 0.5734], ["Ta", 0.6195, 0.8838, 0.9215], ["Ta", 0.5171, 0.5516, 0.4265], ["Al", 0.4177, 0.6445, 0.161], ["O", 0.7763, 0.2162, 0.5775], ["O", 0.6565, 0.208, 0.0395], ["O", 0.3864, 0.4287, 0.4467], ["O", 0.7686, 0.4968, 0.6515], ["O", 0.8869, 0.1763, 0.0815]]}, "structure_after_r2scan": {"lattice_angstrom": [[10.742, -0.066, 0.134], [-0.066, 11.126, -0.08], [0.134, -0.08, 11.438]], "sites_fractional": [["O", 0.3424, 0.4592, 0.706], ["Ta", 0.9304, 0.2887, 0.2154], ["Ta", 0.6258, 0.1575, 0.6402], ["Ta", 0.6944, 0.5059, 0.2152], ["O", 0.6798, 0.1906, 0.7991], ["O", 0.6668, 0.7899, 0.7576], ["O", 0.08, 0.8043, 0.9361], ["Ta", 0.8192, 0.8668, 0.6537], ["Al", 0.0922, 0.6491, 0.9593], ["O", 0.0407, 0.782, 0.2742], ["O", 0.147, 0.174, 0.999], ["O", 0.8362, 0.0523, 0.3954], ["Ta", 0.1533, 0.1637, 0.3738], ["Ta", 0.2715, 0.1892, 0.8886], ["O", 0.172, 0.3739, 0.5371], ["O", 0.7329, 0.9944, 0.9], ["O", 0.5644, 0.0907, 0.4911], ["O", 0.416, 0.1355, 0.9526], ["Ta", 0.4354, 0.0493, 0.3967], ["O", 0.2707, 0.0399, 0.298], ["Ta", 0.3305, 0.3281, 0.603], ["Al", 0.8066, 0.6652, 0.4339], ["O", 0.0572, 0.1318, 0.5243], ["O", 0.7183, 0.9953, 0.6416], ["O", 0.1094, 0.6285, 0.1079], ["O", 0.9638, 0.0414, 0.9185], ["O", 0.5236, 0.0799, 0.2552], ["O", 0.1497, 0.5405, 0.3504], ["O", 0.3178, 0.7635, 0.2013], ["Ta", 0.0301, 0.5952, 0.2488], ["O", 0.0004, 0.4963, 0.6675], ["O", 0.8496, 0.5925, 0.219], ["Ta", 0.8878, 0.468, 0.7947], ["O", 0.4446, 0.588, 0.0106], ["O", 0.772, 0.3483, 0.2395], ["O", 0.312, 0.3615, 0.9191], ["O", 0.6368, 0.743, 0.9924], ["Ta", 0.2049, 0.8685, 0.2709], ["O", 0.2182, 0.018, 0.8295], ["O", 0.7502, 0.5755, 0.8516], ["O", 0.3968, 0.6568, 0.409], ["O", 0.8767, 0.308, 0.8528], ["Ta", 0.3534, 0.9363, 0.7224], ["O", 0.4162, 0.8871, 0.4099], ["O", 0.0143, 0.4245, 0.1829], ["O", 0.3348, 0.502, 0.1983], ["Al", 0.8943, 0.1705, 0.4846], ["O", 0.4113, 0.2546, 0.1517], ["O", 0.9698, 0.9947, 0.6788], ["Al", 0.614, 0.5894, 0.9552], ["O", 0.9692, 0.2654, 0.38], ["O", 0.7822, 0.793, 0.348], ["Ta", 0.0976, 0.5294, 0.5209], ["O", 0.3217, 0.1876, 0.452], ["O", 0.9363, 0.8574, 0.5118], ["O", 0.149, 0.851, 0.69], ["O", 0.191, 0.8275, 0.4427], ["O", 0.5032, 0.2793, 0.6243], ["O", 0.2641, 0.0071, 0.5776], ["Ta", 0.8995, 0.9125, 0.3276], ["O", 0.7615, 0.7121, 0.5782], ["O", 0.0638, 0.154, 0.2163], ["O", 0.2046, 0.3072, 0.3016], ["O", 0.3954, 0.8027, 0.6324], ["O", 0.5299, 0.5661, 0.8152], ["Ta", 0.0308, 0.054, 0.0809], ["Ta", 0.3589, 0.5149, 0.8675], ["Ta", 0.7935, 0.1571, 0.9176], ["O", 0.5428, 0.5707, 0.582], ["O", 0.4339, 0.8636, 0.8561], ["Al", 0.3302, 0.7668, 0.4983], ["O", 0.1512, 0.945, 0.127], ["O", 0.905, 0.8116, 0.7855], ["Ta", 0.662, 0.6113, 0.6964], ["O", 0.2294, 0.6154, 0.8795], ["Ta", 0.0493, 0.911, 0.8201], ["O", 0.9838, 0.5475, 0.9041], ["Ta", 0.5182, 0.1229, 0.0923], ["O", 0.904, 0.9633, 0.168], ["O", 0.5402, 0.9634, 0.0469], ["Ta", 0.3685, 0.3647, 0.2701], ["O", 0.5554, 0.6225, 0.2344], ["O", 0.2627, 0.2303, 0.7241], ["O", 0.6691, 0.4882, 0.0577], ["O", 0.5475, 0.4094, 0.2951], ["O", 0.4787, 0.0484, 0.7086], ["O", 0.0703, 0.9882, 0.3705], ["Ta", 0.098, 0.953, 0.5531], ["O", 0.6963, 0.5556, 0.3972], ["O", 0.9517, 0.5981, 0.4334], ["O", 0.209, 0.638, 0.5649], ["Ta", 0.6001, 0.8731, 0.9067], ["Ta", 0.5143, 0.5437, 0.4211], ["Al", 0.4125, 0.6369, 0.1593], ["O", 0.7748, 0.2212, 0.574], ["O", 0.6664, 0.1908, 0.0353], ["O", 0.3927, 0.4142, 0.4477], ["O", 0.763, 0.4819, 0.6622], ["O", 0.8976, 0.1941, 0.0726]]}, "run_times": ["r²SCAN and HSE06 on the channel's crystal in our DFT code (4 atoms): 11 s on 16 vCPUs (Intel Xeon).", "melt, quench and vibrations of the glass with PET-MAD, 6 runs (99 atoms): 953 to 1,958 s each on 4 vCPUs (AMD EPYC, Intel Xeon).", "r²SCAN relaxation of the glass in our DFT code, 6 runs (99 atoms): 158 to 726 s each on 16 vCPUs (AMD EPYC, Intel Xeon).", "levels of the glass in our DFT code, once with HSE06 and twice with dielectric-dependent PBE0, 6 runs (99 atoms): 234 to 569 s each on 16 vCPUs (AMD EPYC, Intel Xeon).", "melt and quench of the insulator on the channel with PET-MAD, 10 runs (276 atoms): 786 to 1,483 s each on 16 vCPUs (AMD EPYC, Intel Xeon).", "r²SCAN relaxation of the stack in our DFT code, 10 runs (366 atoms): 371 to 963 s each on 16 vCPUs (AMD EPYC, Intel Xeon)."]}